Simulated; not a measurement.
{"series": "Guests making the same hops into vacancies of amorphous TaC: hop 3, between sites of Ta", "what_changes": "the guest", "about": "These values are gathered from the members' own records, and the series may have further members that aren't given here. A pair of members is compared in the methods that have both. The methods disagree on it if two put it in opposite orders, each by more than any stated margin, and it's otherwise too close to tell if one is within that margin. Signs are counted likewise. A percentage is null where the mean size is within the margin. Agreement between methods doesn't show that they're right.", "quantities": [{"quantity": "the energy of putting the guest on that site, against both elements, in eV", "methods_and_checks": ["Plane-wave PAW DFT, on paths that a learned potential proposed, in cells of 100 to 120 atoms that learned potentials quenched. The other methods are single points on them, and PBEsol's and RPBE's are scaled to their own volumes. This sort of host hasn't been checked. In metallic glasses, changes between guests in the main method's mean activation over the host's own atom missed those in measured activation energies of diffusion by 105% of their size. Sites differ, and one guest's barriers in one host scatter by a median 60% of their mean."], "members": [{"member": "Li", "r²SCAN": 2.05, "PBEsol": 2.24, "RPBE": 1.87}, {"member": "Be", "r²SCAN": 2.69, "PBEsol": 2.58, "RPBE": 2.37}, {"member": "B", "note": "With no vacancy beside it, the guest slid 1.0 Å off the site.", "r²SCAN": 3.44, "PBEsol": 3.21, "RPBE": 3.06}, {"member": "Na", "r²SCAN": 2.99, "PBEsol": 3.47, "RPBE": 3.07}, {"member": "Mg", "r²SCAN": 1.81, "PBEsol": 1.98, "RPBE": 1.76}, {"member": "Al", "r²SCAN": 1.92, "PBEsol": 1.91, "RPBE": 1.81}, {"member": "Si", "r²SCAN": 3.07, "PBEsol": 2.69, "RPBE": 2.72}, {"member": "P", "r²SCAN": 3.63, "PBEsol": 3.2, "RPBE": 3.29}, {"member": "K", "r²SCAN": 5.03, "PBEsol": 5.16, "RPBE": 5.13}, {"member": "Ti", "r²SCAN": -0.42, "PBEsol": -0.35, "RPBE": -0.35}, {"member": "V", "r²SCAN": 0.58, "PBEsol": 0.57, "RPBE": 0.52}, {"member": "Cr"}, {"member": "Mn"}, {"member": "Fe"}, {"member": "Co"}, {"member": "Ni"}, {"member": "Cu", "r²SCAN": 3.48, "PBEsol": 3.26, "RPBE": 3.14}, {"member": "Zn", "r²SCAN": 3.25, "PBEsol": 3.2, "RPBE": 3.04}, {"member": "Ga", "r²SCAN": 3.2, "PBEsol": 3.05, "RPBE": 2.99}, {"member": "Ge", "r²SCAN": 3.75, "PBEsol": 3.33, "RPBE": 3.38}, {"member": "Y", "r²SCAN": 0.03, "PBEsol": 0.22, "RPBE": 0.16}, {"member": "Zr", "r²SCAN": -0.48, "PBEsol": -0.45, "RPBE": -0.43}, {"member": "Nb", "r²SCAN": 0.04, "PBEsol": 0.05, "RPBE": 0.04}, {"member": "Mo", "r²SCAN": 1.13, "PBEsol": 0.99, "RPBE": 1.0}, {"member": "Ru", "r²SCAN": 2.34, "PBEsol": 2.2, "RPBE": 2.12}, {"member": "Rh", "r²SCAN": 2.42, "PBEsol": 2.38, "RPBE": 2.19}, {"member": "Pd", "r²SCAN": 3.03, "PBEsol": 2.89, "RPBE": 2.74}, {"member": "Ag", "r²SCAN": 4.19, "PBEsol": 4.08, "RPBE": 3.92}, {"member": "In", "r²SCAN": 3.77, "PBEsol": 3.79, "RPBE": 3.79}, {"member": "Sn", "r²SCAN": 4.04, "PBEsol": 3.91, "RPBE": 3.89}, {"member": "Sb", "r²SCAN": 4.73, "PBEsol": 4.39, "RPBE": 4.42}, {"member": "La", "r²SCAN": 1.82, "PBEsol": 1.76, "RPBE": 1.7}, {"member": "Hf", "r²SCAN": -0.51, "PBEsol": -0.46, "RPBE": -0.41}, {"member": "W", "r²SCAN": 1.27, "PBEsol": 1.09, "RPBE": 1.12}, {"member": "Re", "r²SCAN": 1.91, "PBEsol": 1.72, "RPBE": 1.74}, {"member": "Ir", "r²SCAN": 2.79, "PBEsol": 2.61, "RPBE": 2.54}, {"member": "Pt", "r²SCAN": 3.09, "PBEsol": 2.95, "RPBE": 2.81}, {"member": "Au", "r²SCAN": 4.4, "PBEsol": 4.17, "RPBE": 4.04}, {"member": "Bi", "r²SCAN": 5.56, "PBEsol": 5.2, "RPBE": 5.22}]}, {"quantity": "the guest's binding to the vacancy, positive where they attract, in eV", "methods_and_checks": ["Plane-wave PAW DFT, on paths that a learned potential proposed, in cells of 100 to 120 atoms that learned potentials quenched. The other methods are single points on them, and PBEsol's and RPBE's are scaled to their own volumes. This sort of host hasn't been checked. In metallic glasses, changes between guests in the main method's mean activation over the host's own atom missed those in measured activation energies of diffusion by 105% of their size. Sites differ, and one guest's barriers in one host scatter by a median 60% of their mean."], "members": [{"member": "Li", "note": "Its record lists a doubt.", "r²SCAN": 0.34, "PBEsol": 0.26, "RPBE": 0.33}, {"member": "Be", "note": "The guest's places with and without the vacancy are 1.1 Å apart, so the difference between two sites might count as binding."}, {"member": "B", "note": "Its record lists a doubt.", "r²SCAN": 0.58, "PBEsol": 0.35, "RPBE": 0.58}, {"member": "Na", "note": "The pair falls from its start with hardly any barrier, so that is no resting place."}, {"member": "Mg", "note": "Its record lists a doubt.", "r²SCAN": 0.55, "PBEsol": 0.48, "RPBE": 0.53}, {"member": "Al", "r²SCAN": 0.37, "PBEsol": 0.32, "RPBE": 0.34}, {"member": "Si", "note": "The guest's places with and without the vacancy are 1.1 Å apart, so the difference between two sites might count as binding."}, {"member": "P", "note": "The guest's places with and without the vacancy are 1.1 Å apart, so the difference between two sites might count as binding."}, {"member": "K", "note": "Its record lists a doubt.", "r²SCAN": 2.12, "PBEsol": 2.0, "RPBE": 2.06}, {"member": "Ti", "r²SCAN": 0.1, "RPBE": 0.1}, {"member": "V", "r²SCAN": -0.09, "PBEsol": -0.12, "RPBE": -0.08}, {"member": "Cr"}, {"member": "Mn"}, {"member": "Fe"}, {"member": "Co"}, {"member": "Ni"}, {"member": "Cu", "note": "The guest's places with and without the vacancy are 1.4 Å apart, so the difference between two sites might count as binding."}, {"member": "Zn", "note": "The pair falls from its start with hardly any barrier, so that is no resting place."}, {"member": "Ga", "note": "Its record lists a doubt.", "r²SCAN": 0.49, "PBEsol": 0.39, "RPBE": 0.45}, {"member": "Ge", "note": "The pair falls from its start with hardly any barrier, so that is no resting place."}, {"member": "Y", "r²SCAN": 1.08, "PBEsol": 1.03, "RPBE": 0.99}, {"member": "Zr", "r²SCAN": 0.6, "PBEsol": 0.48, "RPBE": 0.5}, {"member": "Nb", "r²SCAN": 0.08, "PBEsol": 0.05}, {"member": "Mo", "r²SCAN": -0.18, "PBEsol": -0.17, "RPBE": -0.15}, {"member": "Ru", "note": "Beside the vacancy the guest led to an arrangement that is lower for the host's own atom too, and that gain would count as binding."}, {"member": "Rh", "note": "The guest's places with and without the vacancy are 1.8 Å apart, so the difference between two sites might count as binding."}, {"member": "Pd", "note": "The pair falls from its start with hardly any barrier, so that is no resting place."}, {"member": "Ag", "note": "The guest's places with and without the vacancy are 1.4 Å apart, so the difference between two sites might count as binding."}, {"member": "In", "note": "The guest's places with and without the vacancy are 1.2 Å apart, so the difference between two sites might count as binding."}, {"member": "Sn", "note": "The pair falls from its start with hardly any barrier, so that is no resting place."}, {"member": "Sb", "note": "Its record lists a doubt.", "r²SCAN": 1.14, "PBEsol": 1.23, "RPBE": 1.19}, {"member": "La", "r²SCAN": 2.51, "PBEsol": 2.25, "RPBE": 2.23}, {"member": "Hf", "note": "Its record lists a doubt.", "r²SCAN": 0.43, "PBEsol": 0.35, "RPBE": 0.37}, {"member": "W", "r²SCAN": -0.22, "PBEsol": -0.2, "RPBE": -0.19}, {"member": "Re", "r²SCAN": -0.32, "PBEsol": -0.28, "RPBE": -0.26}, {"member": "Ir", "note": "The guest's places with and without the vacancy are 1.6 Å apart, so the difference between two sites might count as binding."}, {"member": "Pt", "note": "Its record lists a doubt.", "PBEsol": 0.02, "RPBE": 0.08}, {"member": "Au", "note": "The guest's places with and without the vacancy are 1.2 Å apart, so the difference between two sites might count as binding."}, {"member": "Bi", "note": "The pair falls from its start with hardly any barrier, so that is no resting place."}]}, {"quantity": "the hop's barrier, in eV", "methods_and_checks": ["Plane-wave PAW DFT, on paths that a learned potential proposed, in cells of 100 to 120 atoms that learned potentials quenched. The other methods are single points on them, and PBEsol's and RPBE's are scaled to their own volumes. This sort of host hasn't been checked. In metallic glasses, changes between guests in the main method's mean activation over the host's own atom missed those in measured activation energies of diffusion by 105% of their size. Sites differ, and one guest's barriers in one host scatter by a median 60% of their mean."], "members": [{"member": "Li", "note": "Its record lists a doubt.", "PBEsol": -0.01, "RPBE": 0.01}, {"member": "Be", "note": "Its record lists a doubt.", "r²SCAN": 0.39, "PBEsol": 0.39, "RPBE": 0.41}, {"member": "B", "note": "Its record lists a doubt.", "r²SCAN": 1.12, "PBEsol": 0.93, "RPBE": 1.13}, {"member": "Na", "note": "The guest hardly rests at its start, as its path rises by under 0.05 eV, on the band or in the single points."}, {"member": "Mg", "note": "Its record lists a doubt.", "r²SCAN": 0.26, "PBEsol": 0.1, "RPBE": 0.15}, {"member": "Al", "r²SCAN": 0.29, "PBEsol": 0.1, "RPBE": 0.13}, {"member": "Si", "r²SCAN": 0.51, "PBEsol": 0.34, "RPBE": 0.38}, {"member": "P", "note": "Its record lists a doubt.", "r²SCAN": 0.36, "PBEsol": 0.38, "RPBE": 0.3}, {"member": "K", "note": "From both sites the guest relaxed to within 1 Å of one place, so it makes no hop between them."}, {"member": "Ti", "r²SCAN": 1.24, "PBEsol": 1.15, "RPBE": 1.12}, {"member": "V", "r²SCAN": 1.31, "PBEsol": 1.75, "RPBE": 1.47}, {"member": "Cr"}, {"member": "Mn"}, {"member": "Fe"}, {"member": "Co"}, {"member": "Ni"}, {"member": "Cu", "note": "The guest hardly rests at its start, as its path rises by under 0.05 eV, on the band or in the single points."}, {"member": "Zn", "note": "The guest hardly rests at its start, as its path rises by under 0.05 eV, on the band or in the single points."}, {"member": "Ga", "note": "Its record lists a doubt.", "r²SCAN": 0.08, "PBEsol": -0.04, "RPBE": -0.05}, {"member": "Ge", "note": "The guest hardly rests at its start, as its path rises by under 0.05 eV, on the band or in the single points."}, {"member": "Y", "r²SCAN": 0.38, "PBEsol": 0.27, "RPBE": 0.3}, {"member": "Zr", "r²SCAN": 0.89, "PBEsol": 0.85, "RPBE": 0.84}, {"member": "Nb", "r²SCAN": 1.5, "PBEsol": 1.49, "RPBE": 1.41}, {"member": "Mo", "PBEsol": 1.76, "RPBE": 1.65}, {"member": "Ru", "note": "Its record lists a doubt.", "r²SCAN": 0.7, "PBEsol": 0.73, "RPBE": 0.67}, {"member": "Rh", "note": "Its record lists a doubt.", "r²SCAN": 0.67, "PBEsol": 0.72, "RPBE": 0.62}, {"member": "Pd", "note": "The guest hardly rests at its start, as its path rises by under 0.05 eV, on the band or in the single points."}, {"member": "Ag", "note": "Its record lists a doubt.", "r²SCAN": 0.05, "PBEsol": 0.0, "RPBE": 0.0}, {"member": "In", "note": "Its record lists a doubt.", "r²SCAN": 0.11, "PBEsol": 0.02, "RPBE": 0.03}, {"member": "Sn", "note": "The guest hardly rests at its start, as its path rises by under 0.05 eV, on the band or in the single points."}, {"member": "Sb", "note": "Its record lists a doubt.", "r²SCAN": 0.83, "PBEsol": 1.06, "RPBE": 0.92}, {"member": "La", "note": "From both sites the guest relaxed to within 1 Å of one place, so it makes no hop between them."}, {"member": "Hf", "note": "Its record lists a doubt.", "r²SCAN": 0.94, "PBEsol": 0.88, "RPBE": 0.86}, {"member": "Ta", "r²SCAN": 1.49, "PBEsol": 1.47, "RPBE": 1.4}, {"member": "W", "r²SCAN": 1.78, "PBEsol": 1.75, "RPBE": 1.64}, {"member": "Re", "r²SCAN": 1.82, "PBEsol": 1.8, "RPBE": 1.65}, {"member": "Ir", "note": "Its record lists a doubt.", "r²SCAN": 0.62, "PBEsol": 0.83, "RPBE": 0.69}, {"member": "Pt", "note": "Its record lists a doubt.", "PBEsol": -0.04, "RPBE": 0.0}, {"member": "Au", "note": "Its record lists a doubt.", "r²SCAN": 0.08, "PBEsol": 0.05}, {"member": "Bi", "note": "Its record lists a doubt.", "r²SCAN": 1.47, "PBEsol": 1.59, "RPBE": 1.4}]}, {"quantity": "the energy of forming the vacancy beside the guest and making the hop, over that for the host's own atom, in eV", "methods_and_checks": ["Plane-wave PAW DFT, on paths that a learned potential proposed, in cells of 100 to 120 atoms that learned potentials quenched. The other methods are single points on them, and PBEsol's and RPBE's are scaled to their own volumes. This sort of host hasn't been checked. In metallic glasses, changes between guests in the main method's mean activation over the host's own atom missed those in measured activation energies of diffusion by 105% of their size. Sites differ, and one guest's barriers in one host scatter by a median 60% of their mean."], "members": [{"member": "Li", "note": "Its record lists a doubt.", "PBEsol": -1.74, "RPBE": -1.72}, {"member": "Be", "note": "The guest's places with and without the vacancy are 1.1 Å apart, so the difference between two sites might count as binding."}, {"member": "B", "note": "Its record lists a doubt.", "r²SCAN": -0.95, "PBEsol": -0.89, "RPBE": -0.85}, {"member": "Na", "note": "The guest hardly rests at its start, as its path rises by under 0.05 eV, on the band or in the single points."}, {"member": "Mg", "note": "Its record lists a doubt.", "r²SCAN": -1.78, "PBEsol": -1.84}, {"member": "Al", "r²SCAN": -1.57, "PBEsol": -1.69, "RPBE": -1.6}, {"member": "Si", "note": "The guest's places with and without the vacancy are 1.1 Å apart, so the difference between two sites might count as binding."}, {"member": "P", "note": "The guest's places with and without the vacancy are 1.1 Å apart, so the difference between two sites might count as binding."}, {"member": "K", "note": "From both sites the guest relaxed to within 1 Å of one place, so it makes no hop between them."}, {"member": "Ti", "r²SCAN": -0.35, "PBEsol": -0.38, "RPBE": -0.38}, {"member": "V", "r²SCAN": -0.08, "PBEsol": 0.4, "RPBE": 0.15}, {"member": "Cr"}, {"member": "Mn"}, {"member": "Fe"}, {"member": "Co"}, {"member": "Ni"}, {"member": "Cu", "note": "The guest hardly rests at its start, as its path rises by under 0.05 eV, on the band or in the single points."}, {"member": "Zn", "note": "The guest hardly rests at its start, as its path rises by under 0.05 eV, on the band or in the single points."}, {"member": "Ga", "note": "Its record lists a doubt.", "PBEsol": -1.89, "RPBE": -1.89}, {"member": "Ge", "note": "The guest hardly rests at its start, as its path rises by under 0.05 eV, on the band or in the single points."}, {"member": "Y", "r²SCAN": -2.2, "PBEsol": -2.23, "RPBE": -2.1}, {"member": "Zr", "r²SCAN": -1.2, "PBEsol": -1.1, "RPBE": -1.06}, {"member": "Nb", "r²SCAN": -0.08, "PBEsol": -0.04, "RPBE": -0.05}, {"member": "Mo", "r²SCAN": 0.46, "PBEsol": 0.46, "RPBE": 0.4}, {"member": "Ru", "note": "Beside the vacancy the guest led to an arrangement that is lower for the host's own atom too, and that gain would count as binding."}, {"member": "Rh", "note": "The guest's places with and without the vacancy are 1.8 Å apart, so the difference between two sites might count as binding."}, {"member": "Pd", "note": "The guest hardly rests at its start, as its path rises by under 0.05 eV, on the band or in the single points."}, {"member": "Ag", "note": "The guest's places with and without the vacancy are 1.4 Å apart, so the difference between two sites might count as binding."}, {"member": "In", "note": "The guest's places with and without the vacancy are 1.2 Å apart, so the difference between two sites might count as binding."}, {"member": "Sn", "note": "The guest hardly rests at its start, as its path rises by under 0.05 eV, on the band or in the single points."}, {"member": "Sb", "note": "Its record lists a doubt.", "r²SCAN": -1.8, "PBEsol": -1.64, "RPBE": -1.66}, {"member": "La", "note": "From both sites the guest relaxed to within 1 Å of one place, so it makes no hop between them."}, {"member": "Hf", "note": "Its record lists a doubt.", "r²SCAN": -0.98, "PBEsol": -0.94, "RPBE": -0.91}, {"member": "W", "r²SCAN": 0.51, "PBEsol": 0.48, "RPBE": 0.44}, {"member": "Re", "r²SCAN": 0.65, "PBEsol": 0.62, "RPBE": 0.52}, {"member": "Ir", "note": "The guest's places with and without the vacancy are 1.6 Å apart, so the difference between two sites might count as binding."}, {"member": "Pt", "note": "Its record lists a doubt.", "r²SCAN": -1.49, "PBEsol": -1.52, "RPBE": -1.48}, {"member": "Au", "note": "The guest's places with and without the vacancy are 1.2 Å apart, so the difference between two sites might count as binding."}, {"member": "Bi", "note": "The pair falls from its start with hardly any barrier, so that is no resting place."}]}]}